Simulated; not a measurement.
{"formula": "Li6Be3(BO3)4", "space_group": "P-1", "property": "elastic stiffness", "method": {"name": "r²SCAN, from the stresses under strains of about 1% with the atoms relaxed, at 0 K", "program": "dft", "known_error": "In our tests of r²SCAN on semiconductors and insulators without moments, the bulk modulus was typically 6% from the measured one (167 crystals), and the shear modulus 4%, mostly too high (57)."}, "notes": ["The constants are the independent ones, in Voigt's notation, with x along a and y in the plane of a and b.", "The first three moduli are a polycrystal's, as Hill's means of Reuss's and Voigt's bounds, and they give the sound speeds and the Debye temperature. The hydrostatic bulk modulus is a single crystal's, in the limit of zero pressure. The minimum conductivity is Cahill's estimate of what vibrations alone would carry in the same solid fully disordered, at high temperature, and isn't the crystal's.", "An elastically stable crystal can still have unstable vibrations.", "The remaining notes are on the crystal's structure and ground state.", "The gap in r²SCAN is typically 20 to 30% too narrow, by our tests."], "values": {"bulk_modulus_GPa": 102, "shear_modulus_GPa": 56.1, "young_modulus_GPa": 142, "poisson_ratio": 0.27, "elastically_stable": true, "elastic_constants_GPa": {"C11": 242, "C12": 60.4, "C13": 71.4, "C22": 143, "C23": 85.3, "C33": 185, "C44": 59.3, "C55": 86.2, "C66": 54.1, "C14": -12.7, "C15": 4.5, "C16": 7.7, "C24": -25.1, "C25": -2.6, "C26": 3.2, "C34": -52.2, "C35": 1.7, "C36": -0.8, "C45": 2.5, "C46": -3.9, "C56": -30.2}, "density_g_per_cm3": 2.37, "hydrostatic_bulk_modulus_GPa": 91.4, "bulk_modulus_bounds_GPa": [91.4, 112], "shear_modulus_bounds_GPa": [48.7, 63.5], "universal_anisotropy_index": 1.7, "bulk_over_shear_modulus": 1.81, "young_moduli_along_x_y_z_GPa": [204, 99.8, 103], "linear_compressibilities_along_x_y_z_per_TPa": [2.06, 4.72, 4.15], "longitudinal_sound_speed_km_per_s": 8.63, "transverse_sound_speed_km_per_s": 4.87, "mean_sound_speed_km_per_s": 5.42, "debye_temperature_K": 789, "minimum_lattice_thermal_conductivity_W_per_m_K": 2.4}, "structure": {"cell": {"a": 4.647, "b": 8.99, "c": 11.304, "alpha": 105.11, "beta": 101.41, "gamma": 103.43}, "sites": [["Li", "2i", 0.1098, 0.122, 0.4206], ["Li", "2i", 0.2073, 0.6187, 0.1651], ["Li", "2i", 0.2293, 0.9171, 0.2175], ["Li", "2i", 0.2618, 0.1012, 0.0655], ["Li", "2i", 0.2917, 0.3803, 0.5426], ["Li", "2i", 0.3669, 0.5457, 0.811], ["Be", "2i", 0.1565, 0.7344, 0.9394], ["Be", "2i", 0.2699, 0.1881, 0.7044], ["Be", "2i", 0.3542, 0.7267, 0.6462], ["B", "2i", 0.1781, 0.3872, 0.2996], ["B", "2i", 0.2462, 0.9404, 0.8097], ["B", "2i", 0.2753, 0.7937, 0.4224], ["B", "2i", 0.2859, 0.3016, 0.9369], ["O", "2i", 0.0146, 0.7229, 0.0571], ["O", "2i", 0.0186, 0.3297, 0.3765], ["O", "2i", 0.0218, 0.1978, 0.584], ["O", "2i", 0.034, 0.4185, 0.1939], ["O", "2i", 0.1179, 0.0299, 0.7441], ["O", "2i", 0.1428, 0.9042, 0.9083], ["O", "2i", 0.3627, 0.3448, 0.836], ["O", "2i", 0.4001, 0.8096, 0.3244], ["O", "2i", 0.4462, 0.7668, 0.5241], ["O", "2i", 0.4864, 0.8899, 0.7768], ["O", "2i", 0.4944, 0.4156, 0.3299], ["O", "2i", 0.495, 0.279, 0.0288]], "relaxed_in": "r²SCAN", "starting_structure": "a measured one from the Crystallography Open Database"}, "ground_state": {"method": "r²SCAN", "program": "dft", "energy_above_hull_meV_per_atom": 0, "magnetic_order": "none"}, "run_times": {"this_property": ["r²SCAN relaxation in a fixed cell for the elastic constants, 8 runs (50 atoms, 60 k-points): from 3 s (2 steps) to 4 s (5 steps) on one H100 GPU, summing to 31 s.", "r²SCAN relaxation in a fixed cell for the elastic constants, 5 runs (50 atoms, 60 k-points, 5 steps): 18 to 67 s each on 16 vCPUs, summing to 4.1 min.", "Together these used 66 vCPU-minutes and 31 s of an H100."]}}